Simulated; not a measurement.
{"series": "F crossing amorphous conductors", "what_changes": "the host", "about": "These values are gathered from the members' own records, and the series may have further members that aren't given here. A pair of members is compared in the methods that have both. The methods disagree on it if two put it in opposite orders, each by more than any stated margin, and it's otherwise too close to tell if one is within that margin. Signs are counted likewise. A percentage is null where the mean size is within the margin. Agreement between methods doesn't show that they're right.", "quantities": [{"quantity": "the solution energy at a cell's lowest site, from the element's gas (or diamond, or α-boron), in eV", "methods_and_checks": [{"for": ["amorphous Al₆₀Ti₄₀", "amorphous Cu₅₀Ta₅₀", "amorphous Hf₄₁Si₁₁N₄₈", "amorphous Ir₄₅Ta₅₅", "amorphous MoN", "amorphous Mo₂C", "amorphous Ru₃₇Ta₃₇N₂₆", "amorphous Ru₅₀Ta₅₀", "amorphous Ru₇₀Ta₃₀", "amorphous Ru₇₂B₂₈", "amorphous Ru₈₀P₂₀", "amorphous TaC", "amorphous TaN", "amorphous Ta₂N", "amorphous Ta₃₆Si₁₄N₅₀", "amorphous Ta₄N", "amorphous Ta₄N₅", "amorphous Ta₅₀C₂₅N₂₅", "amorphous Ta₅₀N₃₂O₁₈", "amorphous Ta₅₀Si₂₀N₃₀", "amorphous Ta₇₅Si₂₅", "amorphous TiN", "amorphous TiSi", "amorphous Ti₃₅Al₁₅N₅₀", "amorphous Ti₃₅Si₂₂N₄₃", "amorphous Ti₃₇Al₂₇C₃₆", "amorphous Ti₄₂C₁₇N₄₁", "amorphous Ti₄₂Si₈N₅₀", "amorphous Ti₄₇N₃₃O₂₀", "amorphous WN", "amorphous WSi₂", "amorphous W₂C", "amorphous W₂N", "amorphous W₃₆Si₁₄N₅₀", "amorphous W₄N", "amorphous W₆₄B₂₀N₁₆"], "about": "Plane-wave PAW DFT in VASP 6.6.1, as means over periodic cells of 100 to 120 atoms that learned potentials quenched. The learned potential PET-MAD-S 1.6 mapped the guest's sites and hops. r²SCAN chose among them, and relaxed the lowest site and the highest saddle. PBEsol and RPBE are single points on those structures, scaled to their own volumes of the host, and may themselves prefer others. No value includes vibrations, and the search can miss a lower site or chain. Between the cells of one glass, the activation energy of diffusion has a standard deviation of about 15%. The solution energy's is 0.06 eV for H in alloys and 0.2 eV in nitrides and carbides (of a typical 0.4 eV), 0.2 to 0.3 eV for N, O and F (about 10%), 0.3 to 0.4 eV for B, C and Cl (35 to 50%), and 0.2, 0.45 and 0.7 eV for He, S and Ar (about 20%). Br's is 0.7 eV, as large as its typical value. A smaller difference between two hosts may be chance. This sort of case hasn't been checked against measurements. For H in metallic glasses, the same calculation mostly gave barriers that were too high, by 30 to 80%, and too low a D."}, {"for": ["amorphous Co₅₀Ta₅₀", "amorphous Co₅₀Ti₅₀", "amorphous Co₅₀Zr₅₀", "amorphous Co₅₅W₄₅", "amorphous Co₆₉W₁₄P₁₇", "amorphous Ni₈₀P₂₀"], "about": "Plane-wave PAW DFT in VASP 6.6.1, as means over periodic cells of 100 to 120 atoms that learned potentials quenched. The learned potential PET-MAD-S 1.6 mapped the guest's sites and hops. PBEsol chose among them, and relaxed the lowest site and the highest saddle. r²SCAN and RPBE are single points on those structures, scaled to their own volumes of the host, and may themselves prefer others. r²SCAN overstates this host's moments. No value includes vibrations, and the search can miss a lower site or chain. Between the cells of one glass, the activation energy of diffusion has a standard deviation of about 15%. The solution energy's is 0.06 eV for H in alloys and 0.2 eV in nitrides and carbides (of a typical 0.4 eV), 0.2 to 0.3 eV for N, O and F (about 10%), 0.3 to 0.4 eV for B, C and Cl (35 to 50%), and 0.2, 0.45 and 0.7 eV for He, S and Ar (about 20%). Br's is 0.7 eV, as large as its typical value. A smaller difference between two hosts may be chance. This sort of case hasn't been checked against measurements. For H in metallic glasses, the same calculation mostly gave barriers that were too high, by 30 to 80%, and too low a D."}], "members": [{"member": "amorphous Al₆₀Ti₄₀", "note": "Its record lists doubts.", "PBEsol": -3.5, "RPBE": -3.06}, {"member": "amorphous Co₅₀Ta₅₀"}, {"member": "amorphous Co₅₀Ti₅₀"}, {"member": "amorphous Co₅₀Zr₅₀"}, {"member": "amorphous Co₅₅W₄₅"}, {"member": "amorphous Co₆₉W₁₄P₁₇"}, {"member": "amorphous Cu₅₀Ta₅₀", "PBEsol": -2.25, "RPBE": -1.96}, {"member": "amorphous Hf₄₁Si₁₁N₄₈", "note": "Its record lists doubts.", "PBEsol": -4.9, "RPBE": -4.64}, {"member": "amorphous Ir₄₅Ta₅₅", "note": "Its record lists doubts.", "PBEsol": -2.66, "RPBE": -2.21}, {"member": "amorphous MoN", "note": "Its record lists doubts.", "PBEsol": -3.1, "RPBE": -2.65}, {"member": "amorphous Mo₂C", "note": "Its record lists doubts.", "PBEsol": -1.66, "RPBE": -1.28}, {"member": "amorphous Ni₈₀P₂₀"}, {"member": "amorphous Ru₃₇Ta₃₇N₂₆", "note": "Its record lists doubts.", "PBEsol": -3.08, "RPBE": -2.72}, {"member": "amorphous Ru₅₀Ta₅₀", "note": "Its record lists doubts.", "PBEsol": -1.89, "RPBE": -1.57}, {"member": "amorphous Ru₇₀Ta₃₀", "note": "Its record lists doubts.", "PBEsol": -1.66, "RPBE": -1.33}, {"member": "amorphous Ru₇₂B₂₈", "note": "Its record lists doubts.", "PBEsol": -0.38, "RPBE": -0.25}, {"member": "amorphous Ru₈₀P₂₀", "note": "The mean activation energies are over only 2 of the 3 cells. Its record lists doubts."}, {"member": "amorphous TaC", "note": "The mean activation energies are over only 2 of the 3 cells. Its record lists doubts.", "PBEsol": -3.89, "RPBE": -3.39}, {"member": "amorphous TaN", "note": "The mean activation energies are over only 2 of the 3 cells. Its record lists doubts.", "PBEsol": -3.8, "RPBE": -3.45}, {"member": "amorphous Ta₂N", "note": "Its record lists doubts.", "PBEsol": -3.62, "RPBE": -3.35}, {"member": "amorphous Ta₃₆Si₁₄N₅₀", "note": "Its record lists doubts.", "PBEsol": -3.82, "RPBE": -3.45}, {"member": "amorphous Ta₄N", "note": "Its record lists doubts.", "PBEsol": -2.98, "RPBE": -2.65}, {"member": "amorphous Ta₄N₅", "note": "Its record lists doubts.", "PBEsol": -4.09, "RPBE": -3.64}, {"member": "amorphous Ta₅₀C₂₅N₂₅", "note": "Its record lists doubts.", "PBEsol": -3.58, "RPBE": -3.22}, {"member": "amorphous Ta₅₀N₃₂O₁₈", "note": "Its record lists doubts.", "PBEsol": -4.22, "RPBE": -3.7}, {"member": "amorphous Ta₅₀Si₂₀N₃₀", "note": "Its record lists doubts.", "PBEsol": -3.17, "RPBE": -2.77}, {"member": "amorphous Ta₇₅Si₂₅", "note": "Its record lists doubts.", "PBEsol": -2.2, "RPBE": -1.8}, {"member": "amorphous TiN", "note": "Its record lists doubts.", "PBEsol": -4.64, "RPBE": -4.31}, {"member": "amorphous TiSi", "note": "Its record lists doubts.", "PBEsol": -2.98, "RPBE": -2.62}, {"member": "amorphous Ti₃₅Al₁₅N₅₀", "note": "Its record lists doubts.", "PBEsol": -4.83, "RPBE": -4.48}, {"member": "amorphous Ti₃₅Si₂₂N₄₃", "note": "Its record lists doubts.", "PBEsol": -4.19, "RPBE": -3.78}, {"member": "amorphous Ti₃₇Al₂₇C₃₆", "note": "Its record lists doubts.", "PBEsol": -3.72, "RPBE": -3.4}, {"member": "amorphous Ti₄₂C₁₇N₄₁", "note": "Its record lists doubts.", "PBEsol": -4.3, "RPBE": -3.83}, {"member": "amorphous Ti₄₂Si₈N₅₀", "note": "Its record lists doubts.", "PBEsol": -4.49, "RPBE": -4.18}, {"member": "amorphous Ti₄₇N₃₃O₂₀", "note": "Its record lists doubts.", "PBEsol": -4.75, "RPBE": -4.35}, {"member": "amorphous WN", "note": "Its record lists doubts.", "PBEsol": -2.55, "RPBE": -2.11}, {"member": "amorphous WSi₂", "note": "Its record lists doubts.", "PBEsol": -2.52, "RPBE": -2.29}, {"member": "amorphous W₂C", "note": "Its record lists doubts.", "PBEsol": -1.77, "RPBE": -1.43}, {"member": "amorphous W₂N", "note": "The mean activation energies are over only 2 of the 3 cells. Its record lists doubts.", "PBEsol": -2.86, "RPBE": -2.5}, {"member": "amorphous W₃₆Si₁₄N₅₀", "note": "Its record lists doubts.", "PBEsol": -3.88, "RPBE": -3.63}, {"member": "amorphous W₄N", "note": "Its record lists doubts.", "PBEsol": -2.06, "RPBE": -1.74}, {"member": "amorphous W₆₄B₂₀N₁₆", "note": "The mean activation energies are over only 2 of the 3 cells. Its record lists doubts.", "PBEsol": -2.28, "RPBE": -1.92}]}, {"quantity": "the activation energy of permeation: the highest saddle on the lowest endless chain, from the element's gas (or diamond, or α-boron), in eV"}, {"quantity": "the activation energy of diffusion: the highest saddle on the lowest endless chain, over the lowest site, in eV", "methods_and_checks": [{"for": ["amorphous Al₆₀Ti₄₀", "amorphous Cu₅₀Ta₅₀", "amorphous Hf₄₁Si₁₁N₄₈", "amorphous Ir₄₅Ta₅₅", "amorphous MoN", "amorphous Mo₂C", "amorphous Ru₃₇Ta₃₇N₂₆", "amorphous Ru₅₀Ta₅₀", "amorphous Ru₇₀Ta₃₀", "amorphous Ru₇₂B₂₈", "amorphous Ru₈₀P₂₀", "amorphous TaC", "amorphous TaN", "amorphous Ta₂N", "amorphous Ta₃₆Si₁₄N₅₀", "amorphous Ta₄N", "amorphous Ta₄N₅", "amorphous Ta₅₀C₂₅N₂₅", "amorphous Ta₅₀N₃₂O₁₈", "amorphous Ta₅₀Si₂₀N₃₀", "amorphous Ta₇₅Si₂₅", "amorphous TiN", "amorphous TiSi", "amorphous Ti₃₅Al₁₅N₅₀", "amorphous Ti₃₅Si₂₂N₄₃", "amorphous Ti₃₇Al₂₇C₃₆", "amorphous Ti₄₂C₁₇N₄₁", "amorphous Ti₄₂Si₈N₅₀", "amorphous Ti₄₇N₃₃O₂₀", "amorphous WN", "amorphous WSi₂", "amorphous W₂C", "amorphous W₂N", "amorphous W₃₆Si₁₄N₅₀", "amorphous W₄N", "amorphous W₆₄B₂₀N₁₆"], "about": "Plane-wave PAW DFT in VASP 6.6.1, as means over periodic cells of 100 to 120 atoms that learned potentials quenched. The learned potential PET-MAD-S 1.6 mapped the guest's sites and hops. r²SCAN chose among them, and relaxed the lowest site and the highest saddle. PBEsol and RPBE are single points on those structures, scaled to their own volumes of the host, and may themselves prefer others. No value includes vibrations, and the search can miss a lower site or chain. Between the cells of one glass, the activation energy of diffusion has a standard deviation of about 15%. The solution energy's is 0.06 eV for H in alloys and 0.2 eV in nitrides and carbides (of a typical 0.4 eV), 0.2 to 0.3 eV for N, O and F (about 10%), 0.3 to 0.4 eV for B, C and Cl (35 to 50%), and 0.2, 0.45 and 0.7 eV for He, S and Ar (about 20%). Br's is 0.7 eV, as large as its typical value. A smaller difference between two hosts may be chance. This sort of case hasn't been checked against measurements. For H in metallic glasses, the same calculation mostly gave barriers that were too high, by 30 to 80%, and too low a D."}, {"for": ["amorphous Co₅₀Ta₅₀", "amorphous Co₅₀Ti₅₀", "amorphous Co₅₀Zr₅₀", "amorphous Co₅₅W₄₅", "amorphous Co₆₉W₁₄P₁₇", "amorphous Ni₈₀P₂₀"], "about": "Plane-wave PAW DFT in VASP 6.6.1, as means over periodic cells of 100 to 120 atoms that learned potentials quenched. The learned potential PET-MAD-S 1.6 mapped the guest's sites and hops. PBEsol chose among them, and relaxed the lowest site and the highest saddle. r²SCAN and RPBE are single points on those structures, scaled to their own volumes of the host, and may themselves prefer others. r²SCAN overstates this host's moments. No value includes vibrations, and the search can miss a lower site or chain. Between the cells of one glass, the activation energy of diffusion has a standard deviation of about 15%. The solution energy's is 0.06 eV for H in alloys and 0.2 eV in nitrides and carbides (of a typical 0.4 eV), 0.2 to 0.3 eV for N, O and F (about 10%), 0.3 to 0.4 eV for B, C and Cl (35 to 50%), and 0.2, 0.45 and 0.7 eV for He, S and Ar (about 20%). Br's is 0.7 eV, as large as its typical value. A smaller difference between two hosts may be chance. This sort of case hasn't been checked against measurements. For H in metallic glasses, the same calculation mostly gave barriers that were too high, by 30 to 80%, and too low a D."}], "members": [{"member": "amorphous Al₆₀Ti₄₀", "note": "Its record lists doubts.", "PBEsol": 1.47, "RPBE": 1.35}, {"member": "amorphous Co₅₀Ta₅₀"}, {"member": "amorphous Co₅₀Ti₅₀"}, {"member": "amorphous Co₅₀Zr₅₀"}, {"member": "amorphous Co₅₅W₄₅"}, {"member": "amorphous Co₆₉W₁₄P₁₇"}, {"member": "amorphous Cu₅₀Ta₅₀", "PBEsol": 1.48, "RPBE": 1.36}, {"member": "amorphous Hf₄₁Si₁₁N₄₈", "note": "Its record lists doubts.", "PBEsol": 2.5, "RPBE": 2.56}, {"member": "amorphous Ir₄₅Ta₅₅", "note": "Its record lists doubts.", "PBEsol": 2.36, "RPBE": 2.2}, {"member": "amorphous MoN", "note": "Its record lists doubts.", "PBEsol": 2.68, "RPBE": 2.6}, {"member": "amorphous Mo₂C", "note": "Its record lists doubts.", "PBEsol": 2.19, "RPBE": 2.14}, {"member": "amorphous Ni₈₀P₂₀"}, {"member": "amorphous Ru₃₇Ta₃₇N₂₆", "note": "Its record lists doubts.", "PBEsol": 2.8, "RPBE": 2.7}, {"member": "amorphous Ru₅₀Ta₅₀", "note": "Its record lists doubts.", "PBEsol": 1.69, "RPBE": 1.65}, {"member": "amorphous Ru₇₀Ta₃₀", "note": "Its record lists doubts.", "PBEsol": 1.99, "RPBE": 1.85}, {"member": "amorphous Ru₇₂B₂₈", "note": "Its record lists doubts.", "PBEsol": 2.02, "RPBE": 2.13}, {"member": "amorphous Ru₈₀P₂₀", "note": "The mean activation energies are over only 2 of the 3 cells. Its record lists doubts.", "PBEsol": 2.01, "RPBE": 1.86}, {"member": "amorphous TaC", "note": "The mean activation energies are over only 2 of the 3 cells. Its record lists doubts.", "PBEsol": 3.38, "RPBE": 3.13}, {"member": "amorphous TaN", "note": "The mean activation energies are over only 2 of the 3 cells. Its record lists doubts.", "PBEsol": 2.89, "RPBE": 2.92}, {"member": "amorphous Ta₂N", "note": "Its record lists doubts.", "PBEsol": 2.88, "RPBE": 2.81}, {"member": "amorphous Ta₃₆Si₁₄N₅₀", "note": "Its record lists doubts.", "PBEsol": 2.45, "RPBE": 2.61}, {"member": "amorphous Ta₄N", "note": "Its record lists doubts.", "PBEsol": 2.05, "RPBE": 2.07}, {"member": "amorphous Ta₄N₅", "note": "Its record lists doubts.", "PBEsol": 2.97, "RPBE": 2.82}, {"member": "amorphous Ta₅₀C₂₅N₂₅", "note": "Its record lists doubts.", "PBEsol": 2.83, "RPBE": 2.74}, {"member": "amorphous Ta₅₀N₃₂O₁₈", "note": "Its record lists doubts.", "PBEsol": 3.11, "RPBE": 2.85}, {"member": "amorphous Ta₅₀Si₂₀N₃₀", "note": "Its record lists doubts.", "PBEsol": 2.53, "RPBE": 2.34}, {"member": "amorphous Ta₇₅Si₂₅", "note": "Its record lists doubts.", "PBEsol": 1.53, "RPBE": 1.46}, {"member": "amorphous TiN", "note": "Its record lists doubts.", "PBEsol": 3.34, "RPBE": 3.29}, {"member": "amorphous TiSi", "note": "Its record lists doubts.", "PBEsol": 1.83, "RPBE": 1.67}, {"member": "amorphous Ti₃₅Al₁₅N₅₀", "note": "Its record lists doubts.", "PBEsol": 2.76, "RPBE": 2.78}, {"member": "amorphous Ti₃₅Si₂₂N₄₃", "note": "Its record lists doubts.", "PBEsol": 2.52, "RPBE": 2.43}, {"member": "amorphous Ti₃₇Al₂₇C₃₆", "note": "Its record lists doubts.", "PBEsol": 1.51, "RPBE": 1.43}, {"member": "amorphous Ti₄₂C₁₇N₄₁", "note": "Its record lists doubts.", "PBEsol": 2.74, "RPBE": 2.48}, {"member": "amorphous Ti₄₂Si₈N₅₀", "note": "Its record lists doubts.", "PBEsol": 2.65, "RPBE": 2.68}, {"member": "amorphous Ti₄₇N₃₃O₂₀", "note": "Its record lists doubts.", "PBEsol": 2.76, "RPBE": 2.45}, {"member": "amorphous WN", "note": "Its record lists doubts.", "PBEsol": 2.74, "RPBE": 2.57}, {"member": "amorphous WSi₂", "note": "Its record lists doubts.", "PBEsol": 2.34, "RPBE": 2.35}, {"member": "amorphous W₂C", "note": "Its record lists doubts.", "PBEsol": 2.76, "RPBE": 2.69}, {"member": "amorphous W₂N", "note": "The mean activation energies are over only 2 of the 3 cells. Its record lists doubts.", "PBEsol": 3.0, "RPBE": 2.83}, {"member": "amorphous W₃₆Si₁₄N₅₀", "note": "Its record lists doubts.", "PBEsol": 3.33, "RPBE": 3.47}, {"member": "amorphous W₄N", "note": "Its record lists doubts.", "PBEsol": 2.48, "RPBE": 2.35}, {"member": "amorphous W₆₄B₂₀N₁₆", "note": "The mean activation energies are over only 2 of the 3 cells. Its record lists doubts.", "PBEsol": 3.29, "RPBE": 3.2}]}]}